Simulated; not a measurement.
{"material": "PbBi₂Te₄ on WS₂", "family": "stacked monolayers of unlike semiconductors", "design": {"first": "WS2", "second": "PbBi2Te4"}, "what": "The band offsets of one monolayer on another. The barrier for an electron is the second sheet's conduction edge less the first's, and for a hole the first's valence edge less the second's. Where a sheet's two faces are of different elements, the one named last faces the other sheet. A polar sheet's free structure may be given either way up. No sheet's stability was tested. Structures are Cartesian, in Å.", "method": "The programs are VASP 6.6.1 (our patched build r9) and our DFT code, both without spin polarisation. Each free sheet is relaxed in r²SCAN+rVV10 in VASP, within its structure type, after a rough relaxation in PBEsol. Its band edges against the vacuum are from HSE06 in VASP, plus a shift by spin–orbit coupling. Its r²SCAN edges, which are given for comparison, are also VASP's, without the coupling. For WS₂, the spin–orbit shift is from r²SCAN in VASP. For PbBi₂Te₄, the spin–orbit shift is the difference between HSE06's bands with and without the coupling, in our DFT code. That sheet's bands are then interpolated onto a finer k-mesh, with the help of r²SCAN's bands with the coupling, also from our DFT code. A slightly strained common cell gives the spacing, the binding and the dipole that joining makes, which is added to the offsets. The stack is relaxed in r²SCAN+rVV10 in VASP, with no dipole correction. Its binding and dipole are from single points in r²SCAN+rVV10 in our DFT code, with a dipole correction and without spin–orbit coupling. The common cell stands for a twisted or incommensurate stack, on which the spacing and binding depend. The sheets' mixing of states and screening of each other are left out, as are excitons, and an alloy is one ordered cell. The check against measurements used only VASP, with spin–orbit shifts from r²SCAN, so the steps in our DFT code are untested against measurement.", "check_against_measurements": {"summary": "No barrier for electrons was scored against a measurement in this family. Five between dichalcogenides of Mo, W or Pt were missed by 0.07 eV on average (Baranowski 2017, Li 2021, Catanzaro 2023, Zhao 2024, Zhang 2025). The one that was found for another sheet, from MoS₂ into BN, is converted from two measurements for holes that disagree (Xing 2020, Huberich 2026), and the calculation is 1.3 eV under their mean. The barrier for holes failed its check, mostly through doubtful measurements that it missed by up to 2.8 eV, as from WSe₂ into SnS₂ (Zribi 2019). It was 0.4 to 0.5 eV too small into BN from three dichalcogenides (Ulstrup 2019, Sushko 2020, Magorrian 2022), and 0.4 too large from MoSe₂ into PbI₂ (Xiao 2020). From WS₂ into GaS it is 0.97 eV, against 0.58 for stoichiometric GaS and 0.92 for a sulphur-poor film (Lu 2021). The least change below is a guess from those misses. No binding energy was checked.", "properties": {"barrier for electrons": {"bar": "unchecked", "least_change_taken_as_resolved": "0.6 eV"}}, "failed": {"barrier for holes": "an error in a change of 1.12 eV, against a bar of 0.35 and 1.07 for predicting no change, mostly through three doubtful measurements among nine"}}, "caution": "Some of these results are doubtful; see the notes after them.", "first": {"name": "WS2", "formula": "WS2", "structure_type": "trigonal prisms, like MoS₂", "edges_against_the_facing_vacuum_eV": {"r2SCAN": {"valence": -5.894, "conduction": -3.929}, "HSE06": {"valence": -6.093, "conduction": -3.777}, "HSE06_with_spin_orbit_shift": {"valence": -5.878, "conduction": -3.834}}, "edges_in_this_cell's_zone": ["K", "K"], "gap_eV": 2.044, "least_direct_gap_eV": 2.044, "vacuum_rise_from_far_to_facing_side_eV": -0.0, "before_relaxing": {"symbols": ["S", "W", "S"], "cell": [[3.1702, 0.0, 0.0], [-1.5851, 2.745474, 0.0], [0.0, 0.0, 17.166287]], "positions": [[0.0, 1.830316, 7.0], [0.0, 0.0, 8.583144], [0.0, 1.830316, 10.166287]]}, "relaxed": {"symbols": ["S", "W", "S"], "cell": [[3.173337, 0.0, 0.0], [-1.586668, 2.74819, 0.0], [0.0, 0.0, 17.126216]], "positions": [[-0.0, 1.832127, 7.0], [-0.0, 0.0, 8.563108], [-0.0, 1.832127, 10.126216]]}}, "second": {"name": "PbBi2Te4", "formula": "PbBi2Te4", "structure_type": "seven planes, like GeBi₂Te₄", "edges_against_the_facing_vacuum_eV": {"r2SCAN": {"valence": -5.625, "conduction": -4.274}, "HSE06": {"valence": -5.757, "conduction": -4.276}, "HSE06_with_spin_orbit_shift": {"valence": -5.534, "conduction": -5.085}}, "edges_in_this_cell's_zone": ["0.12 Å⁻¹ from Γ", "Γ"], "gap_eV": 0.449, "least_direct_gap_eV": 0.602, "vacuum_rise_from_far_to_facing_side_eV": 0.0, "before_relaxing": {"symbols": ["Bi", "Te", "Te", "Pb", "Te", "Bi", "Te"], "cell": [[4.467684, -0.0, 0.0], [-2.233842, 3.869128, 0.0], [0.0, 0.0, 25.323528]], "positions": [[0.0, -0.0, 16.65275], [0.0, 2.579418, 14.619537], [2.233842, 1.289709, 18.323528], [2.233842, 1.289709, 12.661764], [0.0, 0.0, 10.703991], [0.0, 2.579418, 8.670778], [2.233842, 1.289709, 7.0]]}, "relaxed": {"symbols": ["Bi", "Te", "Te", "Pb", "Te", "Bi", "Te"], "cell": [[4.429005, 0.0, 0.0], [-2.214503, 3.835631, 0.0], [0.0, 0.0, 25.330709]], "positions": [[2.214503, 3.835631, 16.651741], [0.0, 2.557087, 14.618971], [2.214503, 1.278544, 18.330709], [2.214503, 1.278544, 12.665354], [4.429005, 0.0, 10.711737], [0.0, 2.557087, 8.678968], [2.214503, 1.278544, 7.0]]}}, "alignment": "type I, with both carriers lowest in PbBi₂Te₄", "barriers_from_first_into_second_eV": {"electron": -1.292, "hole": -0.303}, "stack": {"principal_strains": [[0.0122, 0.0122], [-0.0117, -0.0117]], "spacing_A": 3.502, "rigid_binding_meV_per_A2": 14.75, "rise_of_second_sheet_by_the_dipole_eV": -0.041, "before_relaxing": {"symbols": ["S", "W", "S", "S", "W", "S", "S", "W", "S", "S", "W", "S", "S", "W", "S", "S", "W", "S", "S", "W", "S", "S", "W", "S", "S", "W", "S", "S", "W", "S", "S", "W", "S", "S", "W", "S", "S", "W", "S", "Bi", "Te", "Te", "Pb", "Te", "Bi", "Te", "Bi", "Te", "Te", "Pb", "Te", "Bi", "Te", "Bi", "Te", "Te", "Pb", "Te", "Bi", "Te", "Bi", "Te", "Te", "Pb", "Te", "Bi", "Te", "Bi", "Te", "Te", "Pb", "Te", "Bi", "Te", "Bi", "Te", "Te", "Pb", "Te", "Bi", "Te", "Bi", "Te", "Te", "Pb", "Te", "Bi", "Te"], "cell": [[11.580661, 0.0, 0.0], [5.790331, 10.029148, 0.0], [0.0, 0.0, 31.948925]], "positions": [[10.244432, 7.971887, 7.0], [8.908201, 9.257675, 8.563108], [10.244432, 7.971887, 10.126216], [13.362302, 7.200414, 7.0], [12.026071, 8.486202, 8.563108], [13.362302, 7.200414, 10.126216], [4.899511, 6.428941, 7.0], [15.143942, 7.714729, 8.563108], [4.899511, 6.428941, 10.126216], [8.017381, 5.657468, 7.0], [6.681151, 6.943256, 8.563108], [8.017381, 5.657468, 10.126216], [11.135252, 4.885995, 7.0], [9.799021, 6.171783, 8.563108], [11.135252, 4.885995, 10.126216], [2.672461, 4.114522, 7.0], [12.916891, 5.400311, 8.563108], [2.672461, 4.114522, 10.126216], [5.790331, 3.343049, 7.0], [4.454101, 4.628838, 8.563108], [5.790331, 3.343049, 10.126216], [8.908201, 2.571576, 7.0], [7.571971, 3.857365, 8.563108], [8.908201, 2.571576, 10.126216], [12.026072, 1.800104, 7.0], [10.689841, 3.085892, 8.563108], [12.026072, 1.800104, 10.126216], [3.563281, 1.028631, 7.0], [2.22705, 2.314419, 8.563108], [3.563281, 1.028631, 10.126216], [6.681151, 0.257158, 7.0], [5.344921, 1.542946, 8.563108], [6.681151, 0.257158, 10.126216], [15.589352, 9.514833, 7.0], [8.462791, 0.771473, 8.563108], [15.589352, 9.514833, 10.126216], [7.126561, 8.74336, 7.0], [0.0, 0.0, 8.563108], [7.126561, 8.74336, 10.126216], [11.06347, 4.468207, 15.297184], [13.545041, 4.945785, 17.329954], [11.890661, 6.856099, 13.618216], [11.890661, 6.856099, 19.283571], [10.236281, 8.766413, 21.237188], [13.545041, 4.945785, 23.269957], [11.890661, 6.856099, 24.948925], [6.92752, 5.900942, 15.297184], [9.409091, 6.378521, 17.329954], [7.75471, 8.288834, 13.618216], [7.75471, 8.288834, 19.283571], [0.31, 0.17, 21.237188], [9.409091, 6.378521, 23.269957], [7.75471, 8.288834, 24.948925], [7.75471, 1.602736, 15.297184], [10.236281, 2.080314, 17.329954], [8.5819, 3.990628, 13.618216], [8.5819, 3.990628, 19.283571], [6.927521, 5.900942, 21.237188], [10.236281, 2.080314, 23.269957], [8.5819, 3.990628, 24.948925], [3.618759, 3.035471, 15.297184], [6.10033, 3.51305, 17.329954], [4.44595, 5.423363, 13.618216], [4.44595, 5.423363, 19.283571], [14.372232, 7.333677, 21.237188], [6.10033, 3.51305, 23.269957], [4.44595, 5.423363, 24.948925], [10.23628, 8.766413, 15.297184], [12.717851, 9.243992, 17.329954], [5.27314, 1.125157, 13.618216], [5.27314, 1.125157, 19.283571], [3.61876, 3.035471, 21.237188], [12.717851, 9.243992, 23.269957], [5.27314, 1.125157, 24.948925], [0.309999, 0.17, 15.297184], [2.79157, 0.647579, 17.329954], [12.71785, 2.557892, 13.618216], [12.71785, 2.557892, 19.283571], [11.063471, 4.468206, 21.237188], [2.79157, 0.647579, 23.269957], [12.71785, 2.557892, 24.948925], [14.372231, 7.333678, 15.297184], [5.273141, 7.811256, 17.329954], [15.199421, 9.72157, 13.618216], [15.199421, 9.72157, 19.283571], [7.754711, 1.602735, 21.237188], [5.273141, 7.811256, 23.269957], [15.199421, 9.72157, 24.948925]]}, "relaxed": {"symbols": ["S", "W", "S", "S", "W", "S", "S", "W", "S", "S", "W", "S", "S", "W", "S", "S", "W", "S", "S", "W", "S", "S", "W", "S", "S", "W", "S", "S", "W", "S", "S", "W", "S", "S", "W", "S", "S", "W", "S", "Bi", "Te", "Te", "Pb", "Te", "Bi", "Te", "Bi", "Te", "Te", "Pb", "Te", "Bi", "Te", "Bi", "Te", "Te", "Pb", "Te", "Bi", "Te", "Bi", "Te", "Te", "Pb", "Te", "Bi", "Te", "Bi", "Te", "Te", "Pb", "Te", "Bi", "Te", "Bi", "Te", "Te", "Pb", "Te", "Bi", "Te", "Bi", "Te", "Te", "Pb", "Te", "Bi", "Te"], "cell": [[11.580661, 0.0, 0.0], [5.790331, 10.029148, 0.0], [0.0, 0.0, 32.045094]], "positions": [[10.245448, 7.965727, 7.030932], [8.908286, 9.25858, 8.574132], [10.239899, 7.973557, 10.137371], [13.351714, 7.198524, 7.023909], [12.024167, 8.48462, 8.582488], [13.374386, 7.206486, 10.126995], [4.902507, 6.419704, 7.017451], [15.144684, 7.713603, 8.557427], [4.905701, 6.44317, 10.114484], [8.023961, 5.650567, 7.030361], [6.683977, 6.94596, 8.563819], [8.012278, 5.664384, 10.130885], [11.139325, 4.890944, 7.032017], [9.800657, 6.170143, 8.586194], [11.136898, 4.881485, 10.139383], [2.674545, 4.117858, 7.035311], [12.917743, 5.402388, 8.585016], [2.672118, 4.115682, 10.13723], [5.79057, 3.340776, 7.0342], [4.457143, 4.629028, 8.583739], [5.791457, 3.345176, 10.145455], [8.903486, 2.576056, 7.026203], [7.570861, 3.855685, 8.585731], [8.910257, 2.557778, 10.125598], [12.027161, 1.812563, 7.011783], [10.687817, 3.086813, 8.574352], [12.013068, 1.786665, 10.111485], [3.56599, 1.03453, 7.03343], [2.222942, 2.316127, 8.579461], [3.553852, 1.028142, 10.133853], [6.670942, 0.256482, 7.030761], [5.344253, 1.544547, 8.589481], [6.689673, 0.253783, 10.130738], [15.581473, 9.512591, 7.0], [8.462647, 0.767842, 8.565262], [15.599841, 9.509668, 10.093957], [7.136794, 8.742103, 7.006253], [-0.002269, 0.001204, 8.540904], [7.114677, 8.753396, 10.102395], [11.063358, 4.472201, 15.328018], [13.543629, 4.946098, 17.37331], [11.88481, 6.854384, 13.618126], [11.891554, 6.856441, 19.336056], [10.236122, 8.766602, 21.296776], [13.545285, 4.945679, 23.343546], [11.890774, 6.856033, 25.045094], [6.930173, 5.894876, 15.331269], [9.408745, 6.378738, 17.370722], [7.768424, 8.278421, 13.636089], [7.754215, 8.290086, 19.335542], [0.310517, 0.170157, 21.296985], [9.409788, 6.378551, 23.34273], [7.754763, 8.288522, 25.044377], [7.748954, 1.606266, 15.331635], [10.238738, 2.079663, 17.370927], [8.580214, 3.994692, 13.620824], [8.580002, 3.990497, 19.335245], [6.92798, 5.900467, 21.297546], [10.23648, 2.080138, 23.34287], [8.581895, 3.990531, 25.044092], [3.621899, 3.035688, 15.329741], [6.101093, 3.514976, 17.380342], [4.440635, 5.408521, 13.626372], [4.446438, 5.421677, 19.334972], [14.372275, 7.333517, 21.297685], [6.100197, 3.513092, 23.344276], [4.446091, 5.423867, 25.044501], [10.239781, 8.766118, 15.329285], [12.721021, 9.244081, 17.373037], [5.273216, 1.130064, 13.617848], [5.273488, 1.125915, 19.334778], [3.618681, 3.035482, 21.296798], [12.717996, 9.243653, 23.343451], [5.273359, 1.125051, 25.044752], [0.313489, 0.173266, 15.334804], [2.790262, 0.643648, 17.374817], [12.729986, 2.568772, 13.628883], [12.717351, 2.556984, 19.335209], [11.063975, 4.468158, 21.296625], [2.791838, 0.647378, 23.343696], [12.717906, 2.557527, 25.044408], [14.367427, 7.328602, 15.331817], [5.271624, 7.812956, 17.370365], [15.187572, 9.728369, 13.645125], [15.199403, 9.721236, 19.334843], [7.75472, 1.602413, 21.297207], [5.273373, 7.811361, 23.342852], [15.199535, 9.721526, 25.044319]]}}, "notes_on_the_results": {"warnings": ["One barrier is too near zero for this method to settle the type of alignment."]}, "run_times": ["HSE06 bands of a free sheet in our DFT code, on 12×12 k-points (7 atoms): 84 s on 16 vCPUs (Intel Xeon).", "HSE06 bands of a free sheet with spin–orbit coupling in our DFT code, on 12×12 k-points (7 atoms): 1,118 s on 16 vCPUs (Intel Xeon).", "r²SCAN bands of a free sheet with spin–orbit coupling in our DFT code, on 24×24 k-points (7 atoms): 52 s on 16 vCPUs (Intel Xeon).", "single point in r²SCAN+rVV10, in our DFT code, 2 runs (49 to 88 atoms): 16 to 38 s each on 16 vCPUs (AMD EPYC).", "single point in r²SCAN+rVV10, in our DFT code (39 atoms): 44 s on 8 vCPUs (Intel Xeon)."]}